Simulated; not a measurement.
{"material": "Al0.75Sc0.25N with La on 16.7% of the cation sites, as a (0001) film at +1% biaxial strain", "series": ["Wurtzites with 8 La on cation sites, in a cell of 48 formula units, as a film at +1% strain: the host changes", "Al0.75Sc0.25N with 8 X on cation sites, in a cell of 48 formula units, as a film at +1% strain: the element X changes", "Al0.75Sc0.25N with n La on cation sites, in a cell of 48 formula units, as a film at +1% strain: the number n changes", "Al0.75Sc0.25N with 8 La on cation sites, in a cell of 48 formula units, as a film: the strain changes"], "method": "Plane-wave PAW DFT in our DFT code, with static nuclei, in a neutral periodic cell of 48 formula units, Al28Sc12La8N48. Structures were searched with the learned potential PET-MAD, which also proposed the steps, and relaxed on r²SCAN+rVV10's forces at the k-point (¼, ¼, ¼). Values in r²SCAN, PBEsol and LDA are each relaxed again in that functional, on its own lattice, and HSE06's are single points on the r²SCAN+rVV10 structures. Energies, gaps and charges are taken on four k-points that include Γ, after a search for lower electronic states, which also tries spin in the main method, and in the others if the gap is narrow. A gap is between the last filled and the first empty level there, a defect's included. The smooth cutoff is centred at 570 eV, or 510 eV in HSE06. The film is a bulk cell with no surfaces, whose plane is held at this strain from the same composition's stress-free wurtzite phase (positive is tensile). Its height is free. The cations are in one fixed quasi-random arrangement. Coordinations are Hoppe's effective ones, with their weighted bond lengths. The dopants' and vacancies' sites aren't searched again in the reversed state, so it can differ in energy. Uniform reversal is a climbing elastic band on which the columns of atoms along c are held in step. The atoms are otherwise free. A barrier is its top over the starting state. That top wasn't tested for a second unstable direction, so a lower way may lie beside it. The polarisation is half the charge that a reversal moves along c, by Berry phases. Those phases, and the images' and the reversed state's energies, are at (¼, ¼, ¼). The steepest slope is the field along c at which the band's own path would run downhill throughout. Nothing is relaxed in a field, so it only estimates the intrinsic coercive field. Real films switch by nuclei and moving walls, at lower fields. The free path holds no atoms, and its barrier depends on the cell's size. It was searched with PET-MAD, on which its way between the saddles rests. The other methods have only the saddle that is highest in the main one.", "known_errors": ["The checks against measurements give mean differences, for r²SCAN+rVV10 unless another method is named. Our marks were set beforehand. A value's is in brackets, and changes between compositions or stresses have to be within 50% of their size, with 80% going the right way.", "The polarisation, against the remanent one of AlScN, AlBN, AlYN, AlGdN, GaScN and ZnMgO films: 7% off on 15 values (mark 10%); the changes are 37% off; 6 of 6 go the right way. This met our marks.", "The steepest slope of a uniform reversal's energy against its polarisation, in stress-free cells, against alloy films' coercive fields: 4.0 times as large on 9 values (mark 50%). This missed our marks. In clamped AlScN it's 6 times. Films switch by nuclei and moving walls.", "That slope's relative changes, against those of coercive fields: the changes are 39% off; 12 of 14 go the right way. This met our marks.", "Barriers have no measured values. Other dopants weren't checked, nor the effects of vacancies.", "VASP's r²SCAN+rVV10 differs by 1% on 6 barriers (of 228 meV per formula unit on average).", "In undoped crystals, on 24 barriers (of 409 meV per formula unit on average), the differences from the RPA are 3% for r²SCAN+rVV10, 4% for r²SCAN, 8% for PBEsol, 4% for LDA and 2% for HSE06.", "The free path is searched twice, the second time harder, and the lower sound one is kept. ", "Our DFT code warns that the Berry phases' mesh is coarse, but 2×2×4 k-points changed 7 polarisations by 0.2% at most.", "Another quasi-random arrangement of the dopants changed 12 uniform barriers by 4% on average, and 19 meV per formula unit at most."], "starting_state": {"r²SCAN+rVV10": {"a_A": 3.397, "c_A": 5.151, "c_over_a": 1.516, "mean_u": 0.3977, "least_and_most_buckling_of_a_column_A": [0.2, 0.72], "volume_per_cation_site_A3": 25.74, "by_element": {"Al": {"coordination": 3.9, "bond_A": 1.929, "bader_charge_e": 2.48}, "La": {"coordination": 4.1, "bond_A": 2.352, "bader_charge_e": 1.8}, "Sc": {"coordination": 4.0, "bond_A": 2.114, "bader_charge_e": 1.88}, "N": {"coordination": 3.4, "bond_A": 1.979, "bader_charge_e": -2.22}}, "mean_stress_in_the_plane_GPa": 2.2}, "gap_eV": {"r²SCAN+rVV10": 2.51, "HSE06": 3.28}}, "uniform_reversal": {"by the layered hexagonal structure": {"motion": "Each buckled layer flattens, and buckles the other way.", "barrier_meV_per_formula_unit": {"r²SCAN+rVV10": 263.5, "r²SCAN": 265.5, "PBEsol": 225.7, "LDA": 227.5, "HSE06": 262.8}, "polarisation_uC_per_cm2": {"r²SCAN+rVV10": 98.7, "r²SCAN": 98.7, "PBEsol": 96.6, "LDA": 97.7}, "steepest_slope_as_a_field_there_and_back_MV_per_cm": {"r²SCAN+rVV10": [23.6, 25.4], "r²SCAN": [24.3, 26.2], "PBEsol": [19.9, 21.5], "LDA": [21.5, 28.8]}, "reversed_state's_energy_meV_per_formula_unit": {"r²SCAN+rVV10": -6.6, "r²SCAN": -6.8, "PBEsol": -5.2, "LDA": -5.1}, "r²SCAN+rVV10": {"anions'_mean_travel_against_the_cations_A": 1.055, "effective_charge_of_an_anion_over_that_travel_e": -3.01, "images": {"charge_switched_uC_per_cm2": [0.0, 1.6, 8.8, 25.5, 49.1, 74.7, 100.5, 125.6, 149.8, 171.9, 187.8, 195.3, 197.3], "energy_meV_per_formula_unit": [0.0, 4.1, 25.5, 82.2, 167.1, 237.1, 262.8, 238.0, 170.1, 85.7, 24.7, -1.7, -6.6], "largest_force_left_eV_per_A": 0.07}}, "top": {"r²SCAN+rVV10": {"a_A": 3.397, "c_A": 4.863, "c_over_a": 1.431, "mean_u": 0.5016, "least_and_most_buckling_of_a_column_A": [-0.04, 0.08], "volume_per_cation_site_A3": 24.3, "by_element": {"Al": {"coordination": 3.5, "bond_A": 1.886, "bader_charge_e": 2.48}, "La": {"coordination": 4.0, "bond_A": 2.324, "bader_charge_e": 1.78}, "Sc": {"coordination": 4.1, "bond_A": 2.077, "bader_charge_e": 1.86}, "N": {"coordination": 3.1, "bond_A": 1.936, "bader_charge_e": -2.21}}, "mean_stress_in_the_plane_GPa": -11.9}, "gap_eV": {"r²SCAN+rVV10": 1.74, "HSE06": 2.35}}}}, "lowest_free_path_found": {"search": "PET-MAD relaxed 10 paths, towards 1 reversed state. The one that was kept, by its r²SCAN+rVV10 top, began as the route by the layered hexagonal structure, taken by single columns. It has 16 high summits in PET-MAD, of which r²SCAN+rVV10 refined 1.", "barrier_meV_per_formula_unit": {"r²SCAN+rVV10": 26.9, "r²SCAN": 23.0, "PBEsol": 29.6, "LDA": 31.0, "HSE06": 22.5}, "PET-MAD": {"deepest_well_on_the_way_under_both_polar_states_meV_per_formula_unit": 24}, "r²SCAN+rVV10": {"barrier_eV_per_cell": 1.29, "barrier_over_the_lowest_uniform_one": 0.1, "columns_at_the_top": {"under a fifth of the way": 9, "on their way": 2, "over four fifths of the way": 13}}, "top": {"r²SCAN+rVV10": {"a_A": 3.397, "c_A": 5.236, "c_over_a": 1.541, "mean_u": 0.5118, "least_and_most_buckling_of_a_column_A": [-0.8, 0.76], "volume_per_cation_site_A3": 26.17, "by_element": {"Al": {"coordination": 3.8, "bond_A": 1.914, "bader_charge_e": 2.48}, "La": {"coordination": 4.1, "bond_A": 2.38, "bader_charge_e": 1.83}, "Sc": {"coordination": 4.0, "bond_A": 2.124, "bader_charge_e": 1.89}, "N": {"coordination": 3.3, "bond_A": 1.966, "bader_charge_e": -2.22}}, "mean_stress_in_the_plane_GPa": 2.1}, "gap_eV": {"r²SCAN+rVV10": 2.42, "HSE06": 3.18}}}, "changes": {"from": "Al0.75Sc0.25N with La on 16.7% of the cation sites, as a (0001) film at 0% biaxial strain", "the barrier to uniform reversal by the layered hexagonal structure, in meV per formula unit": {"r²SCAN+rVV10": -43.6, "r²SCAN": -41.5, "PBEsol": -44.3, "LDA": -46.6, "HSE06": -43.9, "methods_agree_on_the_sign": "yes"}, "the barrier on the lowest free path found, in meV per formula unit": {"r²SCAN+rVV10": -0.4, "r²SCAN": -0.2, "PBEsol": -0.7, "LDA": -0.5, "HSE06": -0.2, "methods_agree_on_the_sign": "too close to tell"}, "the polarisation that reverses by the layered hexagonal structure, in μC/cm²": {"r²SCAN+rVV10": -5.4, "r²SCAN": -5.3, "PBEsol": -5.8, "LDA": -6.0, "methods_agree_on_the_sign": "yes"}}, "r²SCAN+rVV10_structure_at_the_top_by_the_layered_hexagonal_structure": {"cell_A": [[10.192, 0.0, 0.0], [0.0, 11.769, 0.0], [0.0, 0.0, 9.726]], "fractional_positions": {"Al": "0.9959 0.0011 0.0059; 0.1586 0.2490 0.9859; 0.0026 0.1571 0.2148; 0.1896 0.4095 0.2122; 0.9958 0.9937 0.4437; 0.9931 0.1416 0.7336; 0.0218 0.4975 0.0054; 0.1641 0.9278 0.2097; 0.0255 0.5055 0.4496; 0.1532 0.7624 0.4776; 0.9961 0.6802 0.7417; 0.1549 0.9237 0.7415; 0.3369 0.1683 0.2085; 0.5089 0.4032 0.2377; 0.5109 0.2458 0.4643; 0.3456 0.5042 0.0009; 0.4816 0.7566 0.0030; 0.4930 0.9281 0.2028; 0.4747 0.7512 0.4387; 0.4893 0.9263 0.7534; 0.8528 0.2406 0.0103; 0.6655 0.1695 0.1908; 0.8377 0.2480 0.4293; 0.6743 0.1578 0.7640; 0.8188 0.7556 0.9675; 0.8194 0.9258 0.2009; 0.6699 0.4835 0.4476; 0.8391 0.9213 0.7590", "La": "0.1643 0.2433 0.4721; 0.2061 0.4243 0.7385; 0.9751 0.6826 0.2302; 0.6697 0.0187 0.4845; 0.8785 0.3906 0.7108; 0.6896 0.4960 0.9580; 0.8070 0.7403 0.5027; 0.6262 0.6641 0.7232", "Sc": "0.1513 0.7533 0.9714; 0.3188 0.0041 0.9804; 0.4979 0.2546 0.9772; 0.3329 0.9883 0.4734; 0.3313 0.1627 0.7385; 0.5205 0.3997 0.6843; 0.3137 0.6728 0.2194; 0.3570 0.5165 0.4459; 0.3129 0.6822 0.7180; 0.6646 0.9974 0.9800; 0.8563 0.4089 0.2250; 0.6376 0.6667 0.2197", "N": "0.9929 0.9944 0.2160; 0.1734 0.2458 0.2144; 0.9734 0.1477 0.4425; 0.1829 0.4364 0.4615; 0.9964 0.9918 0.7358; 0.1386 0.2303 0.7429; 0.0069 0.1587 0.0105; 0.1856 0.4167 0.9961; 0.0362 0.4919 0.2152; 0.1628 0.7750 0.2068; 0.0150 0.6605 0.4919; 0.1499 0.9178 0.4643; 0.0343 0.5313 0.7425; 0.1418 0.7707 0.7468; 0.9719 0.6575 0.9820; 0.1490 0.9255 0.9889; 0.3282 0.0092 0.2177; 0.4995 0.2445 0.2029; 0.3688 0.1580 0.4806; 0.5094 0.3996 0.4526; 0.3222 0.9922 0.7363; 0.5172 0.2300 0.7392; 0.3190 0.1762 0.9692; 0.4911 0.4211 0.9728; 0.3520 0.4900 0.2262; 0.4755 0.7709 0.2118; 0.3106 0.6891 0.4601; 0.4956 0.8986 0.4700; 0.3988 0.5291 0.7220; 0.4631 0.7792 0.7333; 0.3293 0.6621 0.9848; 0.4885 0.9144 0.9886; 0.6581 0.0100 0.2108; 0.8359 0.2339 0.2149; 0.6763 0.2082 0.4671; 0.8680 0.4128 0.4440; 0.6626 0.9934 0.7551; 0.8360 0.2034 0.7280; 0.6859 0.1756 0.9877; 0.8841 0.3940 0.9880; 0.6713 0.4814 0.2333; 0.7836 0.7764 0.2181; 0.6018 0.6383 0.4415; 0.8521 0.9139 0.4735; 0.6877 0.4811 0.6704; 0.8394 0.7638 0.7582; 0.6479 0.6907 0.9853; 0.8421 0.9161 0.9893"}}, "run_times": ["one route's r²SCAN+rVV10 relaxations and elastic bands in our DFT code, with starts and steps from PET-MAD (96 atoms): 1,714 s on 4 vCPUs (AMD EPYC).", "a search for paths with PET-MAD, and its r²SCAN+rVV10 saddles in our DFT code (96 atoms): 2,903 s on 8 vCPUs (AMD EPYC).", "a search for paths with PET-MAD, and its r²SCAN+rVV10 saddles in our DFT code (96 atoms): 5,996 s on 16 vCPUs (Intel Xeon).", "r²SCAN+rVV10 single points in our DFT code, with a search for lower electronic states and Bader charges (96 atoms): 1,616 s on 8 vCPUs (Intel Xeon).", "the phases, bands and saddle relaxed again in r²SCAN, in our DFT code, with steps from PET-MAD (96 atoms): 1,786 s on 8 vCPUs (Intel Xeon).", "r²SCAN single points in our DFT code, with a search for lower electronic states (96 atoms): 247 s on 8 vCPUs (AMD EPYC).", "the phases, bands and saddle relaxed again in PBEsol, in our DFT code, with steps from PET-MAD (96 atoms): 702 s on 8 vCPUs (Intel Xeon).", "PBEsol single points in our DFT code, with a search for lower electronic states (96 atoms): 139 s on 8 vCPUs (Intel Xeon).", "the phases, bands and saddle relaxed again in LDA, in our DFT code, with steps from PET-MAD (96 atoms): 1,168 s on 8 vCPUs (Intel Xeon).", "LDA single points in our DFT code, with a search for lower electronic states (96 atoms): 73 s on 8 vCPUs (Intel Xeon).", "HSE06 single points in our DFT code, with a search for lower electronic states (96 atoms): 1,995 s on 16 vCPUs (Intel Xeon).", "r²SCAN+rVV10 single points in our DFT code, with a search for lower electronic states and Berry phases (96 atoms): 441 s on 8 vCPUs (AMD EPYC).", "r²SCAN single points in our DFT code, with a search for lower electronic states and Berry phases (96 atoms): 1,047 s on 8 vCPUs (Intel Xeon).", "PBEsol single points in our DFT code, with a search for lower electronic states and Berry phases (96 atoms): 267 s on 8 vCPUs (Intel Xeon).", "LDA single points in our DFT code, with a search for lower electronic states and Berry phases (96 atoms): 133 s on 8 vCPUs (Intel Xeon)."]}